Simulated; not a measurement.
{"formula": "AgInW2O8", "space_group": "P2/c", "property": "point defect", "of": {"defect": "N on O's site", "site": ["O", "4g", 0.3847, 0.1234, 0.8963]}, "method": {"name": "HSE06 supercell at one k-point, with the atoms held where r²SCAN left them after a search in PBEsol, and corrected for its size", "program": "VASP 6.6.1, with our DFT code for the band gap and the permittivities, and pydefect 0.10.1 for the correction", "known_error": "Only two deep acceptors' levels were checked, which were 0.06 and 0.13 eV deeper than measured; it binds localised holes less deeply than our study in r²SCAN, by up to 2 eV in the widest gaps."}, "notes": ["Only the nearest neighbours are listed, so longer bonds may be left out.", "In such a compound of W, HSE06's gap may be too wide as well as too narrow, and the levels' depths err with it.", "The remaining notes are on the crystal's structure and ground state.", "r²SCAN puts Cu's and Ag's filled d levels too high, so such a compound's gap is typically 0.8 to 1.5 eV too narrow, and can close."], "caution": "Some of these results are doubtful; see the notes after them.", "structure": {"cell": {"a": 10.271, "b": 5.84, "c": 5.039, "beta": 90.84}, "sites": [["Ag", "2e", 0, 0.186, 0.25], ["In", "2f", 0.5, 0.1858, 0.25], ["W", "4g", 0.2597, 0.3223, 0.7549], ["O", "4g", 0.1476, 0.1319, 0.6197], ["O", "4g", 0.1714, 0.4051, 0.0622], ["O", "4g", 0.369, 0.3961, 0.4514], ["O", "4g", 0.3847, 0.1234, 0.8963]], "relaxed_in": "r²SCAN", "starting_structure": "a calculated one from the Materials Project"}, "values": {"host_band_gap_eV": 3.52, "stable_charges": [1, -1], "transition_levels": [{"charges": "+1/-1", "above_valence_band_eV": 0.72, "below_conduction_band_eV": 2.8}]}, "ground_state": {"method": "r²SCAN", "program": "our DFT code", "energy_above_hull_meV_per_atom": 0, "magnetic_order": "none"}, "notes_on_the_results": {"notes": ["Charges from +1 to −1 were calculated, in a supercell of 96 atoms whose images lie 11.6 Å apart. There, at one mean-value k-point, away from Γ, VASP relaxed twelve defect structures with PBEsol, and then, with r²SCAN, the best at each charge that the defect held. A relaxation stops, often at its first step in the second functional, once it is predicted to gain under 4 meV more in the first or 8 meV in the second, and that gain is counted. One that runs out of steps may have up to 50 meV left. The size correction (after Kumagai and Oba) uses a static permittivity of 11.0 to 17.4 by axis. Of three sites it is on the one that is lowest at a charge of −1, by 0.10 and 0.28 eV in PBEsol. Its other charges were started only there, and on another site its levels may differ. Of the four sites that O has, only three were calculated.", "VASP then ran HSE06 on three of the defect's structures and on the perfect cell, with the atoms held. Those are the states that were stable in r²SCAN or might become so, and the hybrid hasn't tested any other charge. The valence-band top is the perfect cell's highest level, moved by r²SCAN's step from its k-point to the true top, and the gap of 3.5 eV is HSE06's by our DFT code. These values leave out spin–orbit coupling, which narrows the ground state's gap by 0.08 eV.", "As the Fermi level rises through the gap, the defect's charge goes from +1 to −1. (+1/−1) lies 0.72 eV above the valence-band top and 2.80 eV below the conduction-band bottom. It takes more than one electron at once (negative U), and there the charge 0 lies 0.18 eV higher.", "Counting from the valence-band top, the study from r²SCAN's energies, in the same gap, has (+1/0) unsettled at 0.42 eV; (0/−1) at 0.83 eV. That study's energy at a charge of 0 isn't plain r²SCAN's, whose self-interaction tends to spread a carrier. The trapped hole's energy is taken from its orbital, as calculated in the same structure without that carrier.", "At a charge of −1, it has 1 W at 1.81 Å and 2 In at 2.13 to 2.21 Å, where O had 1 W at 1.87 Å and 2 In at 2.16 to 2.29 Å. At a charge of +1, it has 1 O at 1.48 Å, 1 W at 1.97 Å and 1 In at 2.27 Å, where O had 1 W at 1.87 Å and 1 In at 2.16 Å, and lies 0.3 Å off the site, and one O atom has moved 1.1 Å towards the defect's site.", "At a charge of 0, HSE06 leaves a force of 0.9 eV/Å, net of any in the perfect cell, on an atom of a localised state that misses being stable by 0.18 eV, so that state might gain up to some tenths of an eV by relaxing. With self-interaction taken out, the study in r²SCAN traps a hole 0.83 eV from the valence-band top, at a charge of 0. Methods can differ by half an eV or more on such a carrier, even on one structure.", "Another form of this crystal is 3 meV per atom lower, so this one may be unstable to a distortion that this supercell can't hold."]}, "run_times": {"this_property": ["Our DFT code, r²SCAN single point (24 atoms, 36 k-points): 15 s on 4 vCPUs (AMD EPYC).", "Our DFT code, HSE06 single point with band energies (24 atoms, 36 k-points, bands at 6 k-points): 3.8 min on 16 vCPUs (AMD EPYC).", "Our DFT code, r²SCAN single point with band energies (24 atoms, 64 k-points, bands at 4 k-points): 21 s on 4 vCPUs (AMD EPYC).", "Our DFT code, r²SCAN DFPT Γ-point phonons, permittivity and Born charges with their ground state (24 atoms, 48 k-points, further k-points of its own for the field's response): 87 s on 16 vCPUs (AMD EPYC).", "pydefect, finite-size charge corrections, 22 runs: 2 to 3 s each on 4 vCPUs, summing to 54 s.", "Its runs, timed or not, include those on the perfect crystal, and the semilocal search for the defect's structures."]}}